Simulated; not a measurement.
{"formula": "CaFe2B6", "space_group": "Immm", "property": "magnetic ground state among collinear orders", "method": {"name": "r²SCAN", "program": "dft", "known_error": "On metals of V to Ni other than oxides and halides in our tests, it told rightly whether a magnet has a net moment or is an antiferromagnet in 82 of 96, made strong magnets' net moments 14% too large on average, and gave moments to 13 of 22 that have no magnetic order. Its competing phases and elements may have used any of our builds. Put on one zero, their energies agreed within 0.13 meV per atom in nine of ten, but about one magnetic run in fifty ended in another state."}, "notes": ["The moments are spins alone, and a site's is that within a sphere whose radius is about 0.4 of its atom's shortest bond.", "r²SCAN puts the magnetic metals Cr, Fe and Co too low in energy beside many of their compounds, so one that has been made can seem unstable, most of all where that element is among its competing phases.", "Plain r²SCAN's moments in the antiferromagnetic metals that we tested were about right where the measured ones are large, but 1 to 2 μB too high where those are about 2 μB or less. Plain r²SCAN also gives moments, small or large, to many metals that have no magnetic order."], "caution": "Some of these results are doubtful; see the notes after them.", "structure": {"cell": {"a": 3.04, "b": 6.394, "c": 8.238}, "sites": [["Ca", "2a", 0, 0, 0], ["Fe", "4j", 0.5, 0, 0.342], ["B", "4h", 0, 0.1393, 0.5], ["B", "8l", 0, 0.2363, 0.3046]], "relaxed_in": "r²SCAN", "starting_structure": "a calculated one from the Open Quantum Materials Database"}, "values": {"magnetic_order": "antiferromagnetic", "kind_of_order_is_decided_in_this_method": true, "net_moment_μB_per_formula_unit": 0.0, "site_moments_μB": {"Fe": [1.44, -1.44]}, "list_of_orders": [{"order": "the ground state's order (spins opposed in none of the Fe–Fe pairs at 2.60 Å, none at 3.04 Å and half at 3.84 Å)", "energy_meV_per_magnetic_atom": -62}, {"order": "spins opposed in none of the Fe–Fe pairs at 2.60 Å, none at 3.04 Å and all at 3.84 Å", "energy_meV_per_magnetic_atom": -54}, {"order": "spins opposed in all of the Fe–Fe pairs at 2.60 Å, none at 3.04 Å and all at 3.84 Å", "energy_meV_per_magnetic_atom": -34}, {"order": "parallel spins", "energy_meV_per_magnetic_atom": 0}]}, "ground_state": {"method": "r²SCAN", "program": "dft", "energy_above_hull_meV_per_atom": 43}, "notes_on_the_results": {"notes": ["By their coarse meshes of k-points, the list's energies can be several meV off.", "Spins are parallel out to 3.04 Å, and opposed in half of the Fe–Fe pairs at 3.85 Å and in none at 4.00 Å. The spins form (011) layers 1.6 to 3.5 Å apart, two up and two down.", "This is the lowest state found from 16 collinear starts. The list's distances and energies, per Fe, are from rougher runs with fewer k-points, on the structure relaxed from parallel spins. With the two compared states relaxed and with the full k-points, this state lies 66 meV per Fe below parallel spins. The list leaves out further states, from +6.5 up.", "In its magnetic order, a distortion strains the crystal by up to 0.3% and shifts atoms by up to 0.02 Å, which is averaged out in the structure that is given."]}}